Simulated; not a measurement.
{"formula": "Ti2AuZn3", "space_group": "Fmmm", "property": "orbital make-up of the electronic states", "method": {"name": "r²SCAN, with Löwdin's projections of the states", "program": "our DFT code", "known_error": "In our tests on 61 crystals, our DFT code and VASP agreed within 0.05 eV on a centre and 1 point on a share nine times in ten, but another choice of orbitals often changes a share by 10 to 60% of itself, and typically moves a centre by 0.1 eV, or by 0.3 for an early metal's d and 0.7 for a metal's p."}, "notes": ["Our DFT code projects the states on free atoms' orbitals, made orthogonal by Löwdin's method, and our own script averages over energy, so counts and shares are approximate.", "A shell's centre is the mean energy of the middle 80% of its filled states, over all its element's atoms, and its marks are the means around their 10% and 90% points. Its count includes its share of the bonds, so a formally empty shell has one too.", "In our tests against measurement (in arXiv:1505.05245 and arXiv:2007.11150), r²SCAN put the d states of Zn and Cd 1.6 to 3.2 eV too high.", "Energies are from the Fermi level, and states are counted down to −12 eV, or −17 for Ti 3d and Zn 3d. A shell may have gaps between its marks, so its centre is a mean and needn't be a level. Weight in a distant band can pull a mark far out, and the centre too.", "Densities of states are of both spins, and are converged to about 5%, except beside narrow peaks and in dips. Those at the Fermi level are averaged over about 0.1 eV, so beside a steep edge they take in its tail.", "The rest of the states lies in shells that aren't named, such as most elements' outer s, or in no orbital, as between the atoms. Most metals' empty p shells aren't projected on, so their neighbours' counts and shares take in part of that weight.", "These states are calculated without spin–orbit coupling, which would split Au 5d.", "The remaining notes are on the crystal's structure and ground state.", "r²SCAN can give a metal moments that are too large, or that the real one lacks, and can choose the wrong order."], "caution": "The crystal's structure or ground state is in some doubt; see the notes after the results.", "values": {"filled_shells": {"Ti 3d": {"electrons_per_atom": 3.1, "centre_eV": -1.64, "lower_mark_eV": -5.3, "upper_mark_eV": -0.3}, "Au 5d": {"electrons_per_atom": 9.6, "centre_eV": -5.39, "lower_mark_eV": -7.0, "upper_mark_eV": -4.1}, "Zn 3d": {"electrons_per_atom": 9.9, "centre_eV": -7.52, "lower_mark_eV": -8.0, "upper_mark_eV": -6.8}}, "states_at_the_fermi_level_per_eV_per_atom": 0.44, "mean_states_per_eV_per_atom_in_ranges_from_the_fermi_level": {"−1.5 to 0 eV": 0.66, "−0.3 to 0 eV": 0.48, "0 to 0.3 eV": 0.59, "0 to 1.5 eV": 0.85}, "shares_at_the_fermi_level_percent": {"Ti 3d": 73, "Au 5d": 3, "Zn 3d": 1, "the rest": 22}, "states_at_the_fermi_level_per_eV_per_atom_of_its_element": {"Ti 3d": 0.97, "Au 5d": 0.081, "Zn 3d": 0.012}}, "structure": {"cell": {"a": 5.75, "b": 8.637, "c": 14.991}, "sites": [["Ti", "8f", 0.25, 0.25, 0.25], ["Ti", "8g", 0.2462, 0, 0], ["Au", "8i", 0, 0, 0.1666], ["Zn", "8i", 0, 0, 0.3369], ["Zn", "16m", 0, 0.2448, 0.4187]], "relaxed_in": "r²SCAN", "starting_structure": "a calculated one from the Alexandria database"}, "ground_state": {"method": "r²SCAN", "program": "our DFT code", "energy_above_hull_meV_per_atom": 35, "magnetic_order": "antiferromagnetic", "kind_of_order_is_decided_in_this_method": false}, "notes_on_the_results": {"notes": ["Within 1.5 eV of the Fermi level the density of states, per eV and atom and averaged over about 0.1 eV, is highest (1.17) at +1.35 eV. Within 1.5 eV of the Fermi level it is lowest (0.44) at −0.05 eV.", "The remaining notes are on the crystal's structure and ground state.", "The magnetic order is undecided, since the lowest states are too close to rank with confidence."]}, "run_times": {"this_property": ["Our DFT code, r²SCAN single point with density of states (24 atoms, 196 k-points, 1,152-point k-mesh for the density of states, spin-polarised): 12 min on 16 vCPUs (AMD EPYC)."]}}